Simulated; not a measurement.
{"formula": "Cs2NpSnTe4", "space_group": "P2/m", "property": "electric field gradients and quadrupole couplings", "method": {"name": "r²SCAN+rVV10", "program": "dft", "known_error": "In our tests on 74 crystals, none a known magnet or with a U, 83 quadrupole couplings lay typically 10% from the measured ones, but small ones can be far off, and in four salts with nearly degenerate d orbitals Fe's Mössbauer splittings were mostly 1.6 to 3 times too large."}, "notes": ["The gradients are for atoms at rest. Vzz is the tensor's principal value of largest size. A coupling is the size of eQVzz/h, for the isotope's tabulated quadrupole moment Q (Stone, IAEA, INDC(NDS)-0833, 2021). A site's number counts its element's sites in the structure's order.", "Spin–orbit coupling is left out, which can move the gradients at and beside Np, Sn and Te. In our tests it moved some heavy elements' by next to nothing, and Bi's in Bi₂Se₃ by over half.", "The gradients are those of the magnetic state, whose order, uneven filling of the orbitals or slight distortion can give a site a gradient or an asymmetry that the structure's symmetry forbids. Where it makes a site's atoms differ, the largest is given. An NQR line leaves out the hyperfine field of that order, which would split it.", "The remaining notes are on the crystal's structure and ground state.", "A partly filled 5f shell has several states in r²SCAN, and a calculation can end in one that is up to 0.1 eV per atom above the lowest, with another gap and another ranking of the magnetic orders.", "The ground state's moments on neptunium are the spins alone, without the orbital moments that spin–orbit coupling brings. The real moments on neptunium, and their order, may be quite different, or they may vanish.", "r²SCAN+rVV10 can choose the wrong magnetic order, or give one to a crystal that really has none."], "caution": "The crystal's structure or ground state is in some doubt; see the notes after the results.", "values": {"sites": {"Cs1": {"Vzz_1e21_V_per_m2": -9.92, "asymmetry": 0.12, "Vzz_axis": "at 43° to its shortest bond (to Te)", "isotope": "133Cs", "quadrupole_coupling_size_MHz": 0.823, "highest_NQR_line_MHz": 0.176}, "Cs2": {"Vzz_1e21_V_per_m2": -8.78, "asymmetry": 0.16, "Vzz_axis": "at 44° to its shortest bond (to Te)", "isotope": "133Cs", "quadrupole_coupling_size_MHz": 0.728, "highest_NQR_line_MHz": 0.156}, "Np": {"Vzz_1e21_V_per_m2": null}, "Sn": {"Vzz_1e21_V_per_m2": 2.79, "asymmetry": 0.16}, "Te1": {"Vzz_1e21_V_per_m2": 11.9, "asymmetry": 0.26}, "Te2": {"Vzz_1e21_V_per_m2": -12.6, "asymmetry": 0.43}}}, "structure": {"cell": {"a": 8.035, "b": 4.588, "c": 9.091, "beta": 106.37}, "sites": [["Cs", "1a", 0, 0, 0], ["Cs", "1e", 0.5, 0.5, 0], ["Np", "1f", 0, 0.5, 0.5], ["Sn", "1g", 0.5, 0, 0.5], ["Te", "2m", 0.2227, 0, 0.6887], ["Te", "2n", 0.258, 0.5, 0.3115]], "relaxed_in": "r²SCAN+rVV10", "starting_structure": "a calculated one from the Alexandria database"}, "ground_state": {"method": "r²SCAN+rVV10", "program": "dft", "energy_above_hull_meV_per_atom": 54, "magnetic_order": "antiferromagnetic"}, "notes_on_the_results": {"notes": ["In 10²¹ V/m², Vzz comes out as −9.38 (asymmetry 0.65) at Np. That isn't given as a value, since the f shell may be partly filled, and this calculation can't be relied on for which of its orbitals are filled.", "The remaining notes are on the crystal's structure and ground state.", "In r²SCAN+rVV10, a gap as narrow as this crystal's is often half the real one, or less."]}, "run_times": {"this_property": ["r²SCAN+rVV10 single point with electric field gradients (16 atoms, 60 k-points, spin-polarised): 2.9 min on 16 vCPUs (Intel Xeon)."]}}